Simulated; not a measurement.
{"formula": "Ni5SnGe", "space_group": "P4/mmm", "property": "relaxed structure and formation energy", "method": {"name": "r²SCAN", "program": "dft", "known_error": "On alloys and other crystals with few anions or none in our tests, it missed measured formation enthalpies by 0.05 eV per atom and volumes by 1.5% on average. Its competing phases and elements may have used any of our builds. Put on one zero, their energies agreed within 0.13 meV per atom in nine of ten, but about one magnetic run in fifty ended in another state."}, "notes": ["A learned potential took the relaxation's first steps, and DFT finished it. No distortion of lower symmetry was looked for, except any that an order of spins or orbitals brings, so the crystal may be unstable against one.", "The values with spin–orbit coupling rest on a further run, with no atom moved. All the others leave it out.", "The hull is built from a list of measured and predicted phases of these elements, in the same method. Most of those were relaxed by a learned potential and then loosely by DFT, which in a few left the potential's cell as it was.", "In our tests the cohesive energies of 22 transition metals missed by 0.4 eV per atom on average, and a compound carries its elements' errors in proportion.", "The states at the Fermi level are averaged over about 0.1 eV.", "A label such as Ni1 counts that element's sites, in the structure's order.", "The formation energy is relative to ferromagnetic fcc Ni, grey Sn and diamond Ge.", "Our list of phases has no other structure of this formula, so none was compared.", "r²SCAN puts grey tin, the reference for Sn, about 0.1 eV per atom too far below white tin, the metal (against the real difference in Mehl et al., arXiv:2010.07168). So a metal's formation energy can be about 0.1 eV too high for each Sn atom, as our fit to measured intermetallics also finds, with a wide scatter. That changes its energy above the hull only where elemental Sn is a competing phase."], "structure": {"cell": {"a": 3.731, "c": 6.42}, "sites": [["Ni", "1a", 0, 0, 0], ["Ni", "4i", 0, 0.5, 0.2824], ["Sn", "1c", 0.5, 0.5, 0], ["Ge", "1b", 0, 0, 0.5]], "relaxed_in": "r²SCAN", "before_relaxation": {"source": "a calculated one from the Alexandria database", "space_group": "P4/mmm", "cell": {"a": 3.773, "c": 6.498}, "sites": [["Ni", "1a", 0, 0, 0], ["Ni", "4i", 0, 0.5, 0.2826], ["Sn", "1c", 0.5, 0.5, 0], ["Ge", "1b", 0, 0, 0.5]]}}, "values": {"formation_energy_eV_per_atom": -0.159, "energy_above_hull_meV_per_atom": 57, "cohesive_energy_eV_per_atom": 4.5, "band_gap_eV": 0.0, "states_at_fermi_level_per_eV_per_atom": 0.19, "unenhanced_sommerfeld_coefficient_mJ_per_K2_per_mol_of_atoms": 0.46, "density_g_per_cm3": 9.01, "volume_Å3_per_atom": 12.77, "magnetic_order": "none", "formation_energy_with_spin_orbit_eV_per_atom": -0.159, "band_gap_with_spin_orbit_eV": 0.0, "states_at_fermi_level_with_spin_orbit_per_eV_per_atom": 0.2, "dimensions_of_bonding": 3, "is_polar": false, "nearest_neighbours_Å": {"Ni–Ge": 2.33, "Ni–Ni": 2.6, "Ni–Sn": 2.6}, "neighbours": {"Ni1": "8 Ni at 2.60 Å and 4 Sn at 2.64 Å [cuboctahedron]", "Ni2": "2 Ge at 2.33 Å (106° apart), 7 Ni (2 at 2.60, 4 at 2.64 and 1 at 2.79 Å) and 2 Sn at 2.60 Å", "Sn": "12 Ni (8 at 2.60 and 4 at 2.64 Å) [cuboctahedron]", "Ge": "8 Ni at 2.33 Å [cube]"}, "shortest_distances_of_other_pairs_Å": {"Sn–Sn": 3.73, "Ge–Ge": 3.73}, "lowest_mixture_of_other_formulas": [{"formula": "Ni3Ge", "space_group": "Pm-3m", "share_of_atoms": 0.571, "formation_energy_eV_per_atom": -0.244, "structure_is_from": "the Materials Project"}, {"formula": "Ni3Sn2", "space_group": "Pnma", "share_of_atoms": 0.357, "formation_energy_eV_per_atom": -0.215, "structure_is_from": "the Materials Project"}, {"formula": "Ni", "share_of_atoms": 0.071}], "energy_above_that_mixture_meV_per_atom": 57}, "notes_on_the_results": {"notes": ["No lower state came from starting with parallel spins.", "Its electrons could fill whole bands, but these overlap the next by at least 1.59 eV."]}, "run_times": {"relaxation_and_ground_state": ["The learned potential PET-OMat, first guess at the structure, which DFT may not use (7 atoms): 8 s on 4 vCPUs (AMD EPYC).", "r²SCAN single point, 5 runs (7 atoms): from 9 s (100 k-points, spin-polarised) to 16 s (968 k-points) on 4 vCPUs (AMD EPYC), summing to 59 s.", "r²SCAN relaxation (7 atoms, 392 k-points, 7 steps): 13 s on 4 vCPUs (AMD EPYC).", "r²SCAN single point with band energies (7 atoms, 486 k-points, bands at 234 k-points): 15 s on 4 vCPUs (AMD EPYC).", "r²SCAN single point with density of states (7 atoms, 216 k-points, 1,728-point k-mesh for the density of states): 11 s on 4 vCPUs (AMD EPYC).", "r²SCAN+SOC single point with density of states (7 atoms, 216 k-points, 1,728-point k-mesh for the density of states): 15 s on 16 vCPUs (AMD EPYC).", "Together these used 11 vCPU-minutes."]}}